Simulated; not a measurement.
{"formula": "Sc2Zn6Ge3", "space_group": "P-62m", "property": "electric field gradients and quadrupole couplings", "method": {"name": "r²SCAN", "program": "dft", "known_error": "In our tests on 74 crystals, 83 quadrupole couplings of various elements lay typically 10% from the measured ones, and within 25% four times in five, though small ones can be far off."}, "notes": ["The gradients are for atoms at rest. Vzz is the tensor's principal value of largest size. A coupling is the size of eQVzz/h, for the isotope's tabulated quadrupole moment Q (Stone, IAEA, INDC(NDS)-0833, 2021). A site's number counts its element's sites in the structure's order."], "caution": "Some of these results are doubtful; see the notes after them.", "structure": {"cell": {"a": 7.416, "c": 3.88}, "sites": [["Sc", "2c", "1/3", "2/3", 0], ["Zn", "3f", 0.1933, 0, 0], ["Zn", "3g", 0.7187, 0, 0.5], ["Ge", "3g", 0.3952, 0, 0.5]], "relaxed_in": "r²SCAN", "starting_structure": "a calculated one from the Alexandria database"}, "values": {"sites": {"Sc": {"Vzz_1e21_V_per_m2": -1.39, "asymmetry": 0.0, "Vzz_axis": "along c", "isotope": "45Sc", "quadrupole_coupling_size_MHz": 7.42, "highest_NQR_line_MHz": 1.59}, "Zn1": {"Vzz_1e21_V_per_m2": -2.31, "asymmetry": 0.29, "isotope": "67Zn", "quadrupole_coupling_size_MHz": 6.82, "highest_NQR_line_MHz": 2.02}, "Zn2": {"Vzz_1e21_V_per_m2": 0.83, "asymmetry": 0.77, "isotope": "67Zn", "quadrupole_coupling_size_MHz": 2.45, "highest_NQR_line_MHz": 0.672}, "Ge": {"Vzz_1e21_V_per_m2": -2.49, "asymmetry": 0.49, "isotope": "73Ge", "quadrupole_coupling_size_MHz": 11.8, "highest_NQR_line_MHz": 1.93}}}, "ground_state": {"method": "r²SCAN", "program": "dft", "energy_above_hull_meV_per_atom": 52, "magnetic_order": "none"}, "notes_on_the_results": {"notes": ["At Zn1, Zn2 and Ge, a coarser mesh of k-points may change the gradient by up to a quarter, or by 0.04 × 10²¹ V/m² where it is small."]}, "run_times": {"this_property": ["r²SCAN single point with electric field gradients (11 atoms, 1,296 k-points): 19 s on 16 vCPUs (AMD EPYC).", "r²SCAN single point with electric field gradients (11 atoms, 637 k-points): 28 s on 4 vCPUs (AMD EPYC).", "Together these used 6.9 vCPU-minutes."]}}